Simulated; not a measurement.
{"formula": "Sc2HfNbN4", "space_group": "P2/m", "property": "orbital make-up of the electronic states", "method": {"name": "r²SCAN, with Löwdin's projections of the states", "program": "our DFT code", "known_error": "In our tests on 61 crystals, our DFT code and VASP agreed within 0.05 eV on a centre and 1 point on a share nine times in ten, but another choice of orbitals often changes a share by 10 to 60% of itself, and typically moves a centre by 0.1 eV, or by 0.3 for an early metal's d and 0.7 for a metal's p."}, "notes": ["Our DFT code projects the states on free atoms' orbitals, made orthogonal by Löwdin's method, and our own script averages over energy, so counts and shares are approximate.", "A shell's centre is the mean energy of the middle 80% of its filled states, over all its element's atoms, and its marks are the means around their 10% and 90% points. Its count includes its share of the bonds, so a formally empty shell has one too.", "What a shell has below the lowest energy that is counted, as in the 2s bands of N, O and F, is left out, so its count can be short.", "Energies are from the Fermi level, and states are counted down to −12 eV. A shell may have gaps between its marks, so its centre is a mean and needn't be a level. Weight in a distant band can pull a mark far out, and the centre too.", "Densities of states are of both spins, and are converged to about 5%, except beside narrow peaks and in dips. Those at the Fermi level are averaged over about 0.1 eV, so beside a steep edge they take in its tail.", "The rest of the states lies in shells that aren't named, such as most elements' outer s, or in no orbital, as between the atoms. Most metals' empty p shells aren't projected on, so their neighbours' counts and shares take in part of that weight.", "The d shell of Sc is wide enough to take in part of the neighbours' states, so its weight in the filled states and at the Fermi level can be too high.", "These states are calculated without spin–orbit coupling, which would split Hf 5d."], "values": {"filled_shells": {"Sc 3d": {"electrons_per_atom": 1.5, "centre_eV": -4.25, "lower_mark_eV": -6.5, "upper_mark_eV": -0.7}, "Hf 5d": {"electrons_per_atom": 2.2, "centre_eV": -4.86, "lower_mark_eV": -6.9, "upper_mark_eV": -0.9}, "Nb 4d": {"electrons_per_atom": 3.4, "centre_eV": -4.01, "lower_mark_eV": -6.7, "upper_mark_eV": -0.4}, "N 2p": {"electrons_per_atom": 4.2, "centre_eV": -5.07, "lower_mark_eV": -6.7, "upper_mark_eV": -3.4}}, "states_at_the_fermi_level_per_eV_per_atom": 0.32, "mean_states_per_eV_per_atom_in_ranges_from_the_fermi_level": {"−1.5 to 0 eV": 0.21, "−0.3 to 0 eV": 0.28, "0 to 0.3 eV": 0.32, "0 to 1.5 eV": 0.33}, "shares_at_the_fermi_level_percent": {"Nb 4d": 45, "Sc 3d": 20, "N 2p": 18, "Hf 5d": 14, "the rest": 3}, "states_at_the_fermi_level_per_eV_per_atom_of_its_element": {"Sc 3d": 0.26, "Hf 5d": 0.36, "Nb 4d": 1.17, "N 2p": 0.12}}, "structure": {"cell": {"a": 5.468, "b": 3.15, "c": 5.504, "beta": 109.3}, "sites": [["Sc", "1a", 0, 0, 0], ["Sc", "1e", 0.5, 0.5, 0], ["Hf", "1f", 0, 0.5, 0.5], ["Nb", "1g", 0.5, 0, 0.5], ["N", "2m", 0.2476, 0, 0.7469], ["N", "2n", 0.2497, 0.5, 0.2517]], "relaxed_in": "r²SCAN", "starting_structure": "a calculated one from the Alexandria database"}, "ground_state": {"method": "r²SCAN", "program": "our DFT code", "energy_above_hull_meV_per_atom": 76, "magnetic_order": "none"}, "notes_on_the_results": {"notes": ["Within 1.5 eV of the Fermi level the density of states, per eV and atom and averaged over about 0.1 eV, is highest (0.37) at +0.70 eV. Within 1.5 eV of the Fermi level it is lowest (0.11) at the lower end of that range."]}, "run_times": {"this_property": ["Our DFT code, r²SCAN single point with density of states (8 atoms, 539 k-points, 3,549-point k-mesh for the density of states): 24 s on 16 vCPUs (AMD EPYC)."]}}